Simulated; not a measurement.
{"formula": "CaV2O6·4H2O", "space_group": "P-1", "property": "Bader charges", "method": {"name": "r²SCAN, with Bader's analysis of the density", "program": "our DFT code", "known_error": "In our tests on over 100 crystals, our DFT code's and VASP's mean charges of an element differed by 0.01 e in the median, and by about 0.3 e at most, in perchlorates, where our DFT code's match a calculation with all the electrons."}, "notes": ["Sites are numbered by element in the order of the structure's list, and are given only where an element's atoms differ by 0.05 e or more.", "A Bader charge is not an oxidation state: in a salt it's usually smaller, and in an alloy it also counts how the atoms share the space.", "Our own script averages the atoms' charges, and gives any maximum of the density on a bond between two like atoms of a non-metal or metalloid to those atoms.", "The remaining notes are on the crystal's structure and ground state.", "In our tests on thirteen oxides of pentavalent V, the gap in r²SCAN was from 13% narrower than the measured one to 30% wider, and more often wider."], "values": {"mean_charges_e": {"Ca": 1.69, "V": 2.27, "O": -1.12, "H": 0.62}, "charges_of_unlike_sites_e": {"O1": -0.94, "O2": -1.17, "O3": -1.26, "O4": -1.0, "O5": -1.26, "O6": -0.98, "O7": -1.24, "O8": -1.17, "O9": -0.95, "O10": -1.25}, "mean_basin_volumes_Å3": {"Ca": 12.0, "V": 7.2, "O": 16.4, "H": 1.9}}, "structure": {"cell": {"a": 6.855, "b": 8.402, "c": 8.684, "alpha": 66.19, "beta": 78.64, "gamma": 65.87}, "sites": [["Ca", "2i", 0.1518, 0.3388, 0.3493], ["V", "2i", 0.1054, 0.1191, 0.8309], ["V", "2i", 0.3629, 0.9376, 0.1694], ["O", "2i", 0.0162, 0.6646, 0.1822], ["O", "2i", 0.0791, 1.0059, 0.1156], ["O", "2i", 0.1197, 0.6834, 0.779], ["O", "2i", 0.182, 0.1259, 0.636], ["O", "2i", 0.2122, 0.5152, 0.5085], ["O", "2i", 0.3065, 0.0297, 0.316], ["O", "2i", 0.2992, 0.3821, 0.064], ["O", "2i", 0.3772, 0.0133, 0.9164], ["O", "2i", 0.4513, 0.71, 0.264], ["O", "2i", 0.4586, 0.7857, 0.6159], ["H", "2i", 0.0483, 0.7883, 0.8183], ["H", "2i", 0.2479, 0.7048, 0.7152], ["H", "2i", 0.2295, 0.4909, 0.9664], ["H", "2i", 0.2832, 0.5941, 0.4219], ["H", "2i", 0.3185, 0.4325, 0.5949], ["H", "2i", 0.4324, 0.3129, 0.0199], ["H", "2i", 0.4174, 0.8507, 0.4973], ["H", "2i", 0.3967, 0.8939, 0.6514]], "relaxed_in": "r²SCAN", "starting_structure": "a measured one from the Crystallography Open Database"}, "ground_state": {"method": "r²SCAN", "program": "our DFT code", "energy_above_hull_meV_per_atom": 4, "magnetic_order": "none"}, "run_times": {"this_property": ["Our DFT code, r²SCAN single point with Bader charges (42 atoms, 112 k-points): 34 s on 16 vCPUs (AMD EPYC)."]}}